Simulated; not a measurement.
{"property": "binding energies and charge levels of a defect pair", "host": "β-Ga₂O₃", "formula": "Ga2O3", "space_group": "C2/m", "defect": "C on a site of O next to Ca on a site of Ga", "symbol": "C_O–Ca_Ga", "method": "The defects' values and the gaps are calculated by DFT, and not measured. The main ones are the hybrid HSE06's, with PBE0's and r²SCAN's beside them where those were obtained. The program is the DFT code, a plane-wave PAW code, at 420 eV, with one mean-value k-point in each supercell. In every functional the cell is held at r²SCAN's lattice, and the host's sites and the distances between them are r²SCAN's. At each charge r²SCAN relaxed many starts in the small cell (sites, bonds made or broken, spins and random moves), and the best of those in the main cell. HSE06 then relaxed the best few at the charges that might be stable, with further starts where a carrier might settle on one atom. PBE0, whose gap is wider, relaxed HSE06's lowest states again. Charged cells have Kumagai and Oba's correction (Phys. Rev. B 89, 195205), by our own code, with the static permittivity. Band edges are the perfect crystal's in the same functional, a hybrid's from a coarse mesh plus r²SCAN's change to a fine one, and they aren't shifted to the measured gap. As a check of the size, r²SCAN's lowest structures were relaxed again in the large cell. There is no spin–orbit coupling, dispersion term or vibrational energy. Each run's spin is collinear and fixed. Open shells with no net spin were tried only on dangling bonds in a covalent crystal, or where some moments had turned over by themselves. Holes on separate anions were mostly tried only with parallel spins, so their net spin is undecided.", "known_error": "Against 60 measured levels of pairs, most of them in Si and none a deep one in an oxide, this method's HSE06 missed by 0.09 eV on average and by at most 0.42, so close levels or spins may be in the wrong order, and 14 of the 60 came out metastable or at or beyond a band's edge. Against 18 measured binding energies HSE06 missed by 0.21 eV on average and by at most 0.74, nearly always binding too strongly. Other functionals' values weren't checked against measurements. Levels in wide-gap oxides and nitrides are probably less sure, since they move with the share of exact exchange. The large cell moved about 95% of r²SCAN's levels and bindings by 0.09 eV or less, though it tends to move a layered host's further. Searching 61 defects again, with three times the random moves, found a lower state in HSE06 for 5 of them, by 0.2 to 0.5 eV, and at 7 of 183 stable charges.", "definitions": "The two parts are nearest neighbours of their kinds of site, and an interstitial lies beside its partner or on an atom beside it. A binding energy is the separate parts' energy less the pair's, so it's positive where they attract. At a fixed charge the parts share it in the cheapest way that their counted states allow, which may leave a hole (h⁺) or an electron (e⁻) to the crystal. At a given Fermi level each has its own stable charge, and electrons come and go at that level. A neutral defect is the lowest of its neutral state and its charged ones with their carriers given to the crystal, at the band's edge or self-trapped. Each charge has the lowest sites, shape and spin that were found for it, so a level may join states on unlike sites. Levels are thermodynamic. Stable charges, structures and unlabelled values are HSE06's. A level at or just beyond an edge is of a localised state, and may lie inside the real gap, above all where HSE06's is too narrow. Another functional's values are for the same charges, from its own valence band, and may lie outside its own gap. They're left out where no such state was obtained in it, or its lowest isn't counted. A state isn't counted if a carrier has over 30% of its weight spread on the far half of the atoms, so shallow, hydrogen-like levels are missing, and such a donor or acceptor shows as charged across the gap. Nor is one in which the host breaks down at an extreme charge, by joining its anions with more holes than the parts bring or by further atoms leaving their sites, though most that have a milder charge's shape do count, as do most pairs with v_O at +2. Such states weren't searched in full. A state's energy is its cell's less the perfect cell's, with its electrons exchanged at the valence band's top and no reservoir for its atoms. Its nearest atoms are in Å from its middle. An atom's moment is the spin in its share of the cell, which can be a neighbour's dangling bond's. A small v is a vacancy.", "notes_with_values_in_HSE06_unless_they_name_another_method": ["Some of these results are doubtful; see the notes after them."], "band_gap_eV": {"HSE06": 4.18, "PBE0": 4.9, "r2SCAN": 3.03}, "binding_energies": {"at_fixed_charge": [{"reaction": "C_O(+4) + Ca_Ga(-1) → C_O–Ca_Ga(+3)", "binding_eV": {"HSE06": 1.39, "PBE0": 1.38, "r2SCAN": 1.4, "r2SCAN_in_the_large_cell": 1.41}}, {"reaction": "C_O(+2) + Ca_Ga(-1) → C_O–Ca_Ga(+1)", "binding_eV": {"HSE06": 1.08, "PBE0": 1.08, "r2SCAN": 1.11, "r2SCAN_in_the_large_cell": 1.08}}, {"reaction": "C_O(+1) + Ca_Ga(-1) → C_O–Ca_Ga(0)", "binding_eV": {"HSE06": 0.77, "PBE0": 0.77, "r2SCAN": 0.74, "r2SCAN_in_the_large_cell": 0.7}}, {"reaction": "C_O(-1) + Ca_Ga(-1) → C_O–Ca_Ga(-2)", "binding_eV": {"HSE06": -1.01, "PBE0": -1.01, "r2SCAN": -1.04, "r2SCAN_in_the_large_cell": -1.03}}], "by_fermi_level_in_HSE06": [{"fermi_level": "the host's own trapped hole's", "reaction": "C_O(+5) + Ca_Ga(+1) + 3 e⁻ → C_O–Ca_Ga(+3)", "doubt": "Undecided, since in HSE06 it would move by +1.1 eV with the rearranged states that aren't counted.", "binding_eV": {"HSE06": 0.37}}, {"fermi_level": "mid-gap", "reaction": "C_O(+4) + Ca_Ga(-1) → C_O–Ca_Ga(+3)", "binding_eV": {"HSE06": 1.39}}, {"fermi_level": "the conduction band's bottom", "reaction": "C_O(-2) + Ca_Ga(-1) → C_O–Ca_Ga(-2) + e⁻", "binding_eV": {"HSE06": -1.23}}], "between_neutral_defects_in_HSE06": {"binding_eV": {"HSE06": 1.9}, "with_their_carriers_in_the_crystal": []}}, "stable_charges_in_HSE06": [3, 1, 0, -2], "charge_transition_levels": [{"transition": "(+3/+1)", "above_valence_band_eV": {"HSE06": 2.48, "PBE0": 2.86, "r2SCAN": 1.46, "r2SCAN_in_the_large_cell": 1.49}, "below_conduction_band_in_HSE06_eV": 1.71}, {"transition": "(+1/0)", "above_valence_band_eV": {"HSE06": 2.96, "PBE0": 3.34, "r2SCAN": 2.0, "r2SCAN_in_the_large_cell": 2.01}, "below_conduction_band_in_HSE06_eV": 1.23}, {"transition": "(0/-2)", "above_valence_band_eV": {"HSE06": 3.68, "PBE0": 4.07, "r2SCAN": 2.75, "r2SCAN_in_the_large_cell": 2.74}, "below_conduction_band_in_HSE06_eV": 0.5}], "levels_of_metastable_charges_between": [{"transition": "(+3/+2)", "above_valence_band_eV": {"HSE06": 2.54, "r2SCAN": 1.4}, "below_conduction_band_in_HSE06_eV": 1.64}, {"transition": "(+2/+1)", "above_valence_band_eV": {"HSE06": 2.41, "r2SCAN": 1.51}, "below_conduction_band_in_HSE06_eV": 1.77}, {"transition": "(0/-1)", "above_valence_band_eV": {"HSE06": 3.99, "r2SCAN": 3.11}, "below_conduction_band_in_HSE06_eV": 0.19}, {"transition": "(-1/-2)", "above_valence_band_eV": {"HSE06": 3.37, "r2SCAN": 2.38}, "below_conduction_band_in_HSE06_eV": 0.81}], "parts_alone": {"C_O": {"stable_charges_in_HSE06": [5, 4, 0, -1, -2], "charge_transition_levels": [{"transition": "(+5/+4)", "above_valence_band_eV": {"HSE06": 0.52, "PBE0": 0.91, "r2SCAN": -0.32, "r2SCAN_in_the_large_cell": -0.35}, "below_conduction_band_in_HSE06_eV": 3.66}, {"transition": "(+4/0)", "above_valence_band_eV": {"HSE06": 2.3, "PBE0": 2.68, "r2SCAN": 1.34, "r2SCAN_in_the_large_cell": 1.34}, "below_conduction_band_in_HSE06_eV": 1.89}, {"transition": "(0/-1)", "above_valence_band_eV": {"HSE06": 3.69, "PBE0": 4.07, "r2SCAN": 2.6, "r2SCAN_in_the_large_cell": 2.63}, "below_conduction_band_in_HSE06_eV": 0.49}, {"transition": "(-1/-2)", "above_valence_band_eV": {"HSE06": 3.96, "PBE0": 4.36, "r2SCAN": 3.24, "r2SCAN_in_the_large_cell": 3.24}, "below_conduction_band_in_HSE06_eV": 0.22}], "levels_of_metastable_charges_between": [{"transition": "(+4/+3)", "above_valence_band_eV": {"HSE06": 2.46, "PBE0": 2.84, "r2SCAN": 1.39, "r2SCAN_in_the_large_cell": 1.42}, "below_conduction_band_in_HSE06_eV": 1.73}, {"transition": "(+3/+2)", "above_valence_band_eV": {"HSE06": 2.19, "PBE0": 2.58, "r2SCAN": 1.23, "r2SCAN_in_the_large_cell": 1.21}, "below_conduction_band_in_HSE06_eV": 1.99}, {"transition": "(+2/+1)", "above_valence_band_eV": {"HSE06": 2.64, "PBE0": 3.03, "r2SCAN": 1.64, "r2SCAN_in_the_large_cell": 1.64}, "below_conduction_band_in_HSE06_eV": 1.54}, {"transition": "(+1/0)", "above_valence_band_eV": {"HSE06": 1.9, "PBE0": 2.29, "r2SCAN": 1.11, "r2SCAN_in_the_large_cell": 1.1}, "below_conduction_band_in_HSE06_eV": 2.28}]}, "Ca_Ga": {"stable_charges_in_HSE06": [1, 0, -1], "charge_transition_levels": [{"transition": "(+1/0)", "above_valence_band_eV": {"HSE06": 0.45, "PBE0": 0.83, "r2SCAN": -0.67, "r2SCAN_in_the_large_cell": -0.66}, "below_conduction_band_in_HSE06_eV": 3.74}, {"transition": "(0/-1)", "above_valence_band_eV": {"HSE06": 0.77, "PBE0": 1.15, "r2SCAN": 0.2, "r2SCAN_in_the_large_cell": 0.21}, "below_conduction_band_in_HSE06_eV": 3.42}]}}, "states": [{"method": "HSE06", "charge": 3, "stable_for_fermi_levels_eV": [0.0, 2.48], "net_spin_μB": 0, "structure": "One C lies between the sites, with 3 O at 1.37 to 1.49 Å and 1 Ga at 2.11 Å. One O lies between the sites, with 1 C at 1.37 Å, 1 Ga at 1.90 Å, 2 O at 2.19 to 2.33 Å and 1 Ca at 2.53 Å. One Ca lies on a 6-fold site of Ga, with 6 O at 2.15 to 2.53 Å. A 3-fold site of O is empty, 1.63 Å from the C, 1.35 Å from the O and 1.80 Å from the Ca. A 4-fold site of O is empty, 2.53 Å from the C, 1.53 Å from the O and 3.60 Å from the Ca. The two empty sites are 2.84 Å apart. Of the host's other atoms, these have drawn together: Ga–Ga from 3.62 to 2.78 Å and Ga–O from 3.30 to 2.07 Å. Of the host's other atoms, these have drawn apart: Ga–O from 1.94 to 2.87 Å.", "energy_eV": {"HSE06": 2277.577}, "of_which_Kumagai_Oba_correction_eV": 1.312, "nearest_atoms": ["C 0.24 0.87 -1.16", "O 0.30 0.33 0.09", "Ca -0.88 -1.88 0.41", "O -0.32 2.13 -0.99", "O 1.60 1.01 -1.72", "Ga -1.21 1.12 0.94", "Ga -0.94 -0.26 -2.50", "O -3.03 -1.90 0.21", "O -0.41 -3.68 -0.71", "O 1.10 -1.96 1.43", "Ga 0.80 2.79 2.81", "Ga 0.79 -0.60 2.83", "O -1.07 -3.59 2.01", "O -1.06 -0.30 2.16", "O 0.54 1.14 3.71", "Ga -1.14 2.61 -2.61", "O -1.09 2.65 1.98", "O -1.92 -1.83 -2.48", "Ga 3.12 1.07 -0.57"], "next_state_found": {"method": "HSE06", "higher_by_eV": {"HSE06": 0.22}, "net_spin_μB": 0, "structure": "One O lies between the sites, with 1 C at 1.41 Å, 2 Ga at 2.00 to 2.08 Å, 2 O at 2.19 to 2.24 Å and 1 Ca at 2.80 Å. One C lies between the sites, with 3 O at 1.38 to 1.44 Å and 1 Ga at 2.12 Å. One Ca lies on a 6-fold site of Ga, with 6 O at 2.15 to 2.80 Å. A 3-fold site of O is empty, 1.62 Å from the O, 1.67 Å from the C and 1.82 Å from the Ca. A 4-fold site of O is empty, 1.32 Å from the O, 2.53 Å from the C and 3.62 Å from the Ca. The two empty sites are 2.84 Å apart. Of the host's other atoms, these have drawn apart: Ga–O from 1.94 to 2.85 Å."}}, {"method": "HSE06", "charge": 2, "stable_for_fermi_levels_eV": null, "net_spin_μB": 1, "structure": "One C lies between the sites, with 2 O at 1.37 to 1.40 Å and 1 Ga at 2.03 Å. One Ca lies on a 6-fold site of Ga, with 5 O at 2.14 to 2.33 Å. A 3-fold site of O is empty, 1.48 Å from the C and 1.79 Å from the Ca. Those two atoms are 3.23 Å apart. Of the host's other atoms, these have drawn apart: O–Ga from 1.94 to 2.63 Å and Ga–O from 1.94 to 2.98 Å. Its largest moments, in μB, are 0.63 on C.", "energy_eV": {"HSE06": 2280.121}, "of_which_Kumagai_Oba_correction_eV": 0.658}, {"method": "HSE06", "charge": 1, "stable_for_fermi_levels_eV": [2.48, 2.96], "net_spin_μB": 0, "structure": "One O lies between the sites, with 1 C at 1.27 Å and 2 Ga at 2.01 to 2.47 Å. One Ca lies on a 6-fold site of Ga, with 5 O at 2.14 to 2.30 Å and 1 C at 2.72 Å. One C lies 0.93 Å from a 3-fold site of O, with 1 O at 1.27 Å and 2 Ga at 2.02 to 2.12 Å. A 3-fold site of O is empty, 1.03 Å from the O, 4.69 Å from the Ca and 2.22 Å from the C.", "energy_eV": {"HSE06": 2282.534}, "of_which_Kumagai_Oba_correction_eV": 0.195, "nearest_atoms": ["O 0.67 -0.57 -0.34", "Ca -1.47 1.90 1.34", "C -0.52 -0.23 -0.06", "Ga 1.87 -1.07 1.19", "Ga -1.56 0.40 -1.67", "Ga -1.45 -1.19 1.59", "O -3.58 1.92 1.02", "Ga 1.69 0.60 -2.26", "O -0.96 3.67 0.16", "Ga 1.72 -2.79 -2.32", "O 0.61 1.88 2.20", "O -1.58 3.59 2.89", "O -1.58 0.26 2.95", "O 1.85 -1.09 -3.40", "O -1.11 -2.68 0.30", "O 1.32 1.98 -0.96"], "next_state_found": {"method": "HSE06", "higher_by_eV": {"HSE06": 0.05}, "net_spin_μB": 0, "structure": "One O lies between the sites, with 1 C at 1.27 Å and 2 Ga at 2.00 to 2.46 Å. One C lies 0.94 Å from a 3-fold site of O, with 1 O at 1.27 Å and 2 Ga at 2.02 to 2.12 Å. One Ca lies on a 6-fold site of Ga, with 5 O at 2.13 to 2.30 Å and 1 C at 2.71 Å. A 3-fold site of O is empty, 1.03 Å from the O, 2.21 Å from the C and 4.68 Å from the Ca."}}, {"method": "HSE06", "charge": 0, "stable_for_fermi_levels_eV": [2.96, 3.68], "net_spin_μB": 1, "structure": "One Ca lies on a 6-fold site of Ga, with 5 O at 2.16 to 2.34 Å and 1 C at 2.58 Å. One C lies 0.89 Å from a 3-fold site of O, with 1 O at 1.41 Å, 2 Ga at 1.95 to 2.06 Å and 1 Ca at 2.58 Å. Those two atoms are 2.58 Å apart. Of the host's other atoms, these have drawn apart: Ga–O from 1.94 to 2.98 Å. Its largest moments, in μB, are 0.70 on C and 0.14 on O.", "energy_eV": {"HSE06": 2285.489}, "of_which_Kumagai_Oba_correction_eV": 0, "nearest_atoms": ["Ca -0.46 1.00 0.68", "C 0.46 -1.00 -0.68", "O 1.72 -1.46 -1.09", "Ga -0.60 -0.47 -2.23", "Ga -0.42 -2.04 0.87", "O -2.60 1.05 0.41", "O -0.01 2.82 -0.47", "O 1.58 1.05 1.62", "O -0.61 -0.62 2.31", "O -0.62 2.72 2.26", "O -0.14 -3.62 -0.31"], "next_state_found": {"method": "HSE06", "higher_by_eV": {"HSE06": 0.31}, "net_spin_μB": 1, "structure": "One C lies 0.80 Å from a 3-fold site of O, with 1 O at 1.44 Å, 2 Ga at 1.95 to 1.96 Å and 1 Ca at 2.41 Å. One Ca lies on a 6-fold site of Ga, with 5 O at 2.17 to 2.35 Å and 1 C at 2.41 Å. Those two atoms are 2.41 Å apart. Its largest moments, in μB, are 0.74 on C."}}, {"method": "HSE06", "charge": -1, "stable_for_fermi_levels_eV": null, "net_spin_μB": 0, "structure": "One C lies 0.67 Å from a 3-fold site of O, with 1 O at 1.60 Å, 2 Ga at 1.90 Å and 1 Ca at 2.30 Å. One Ca lies on a 6-fold site of Ga, with 5 O at 2.19 to 2.38 Å and 1 C at 2.30 Å. Those two atoms are 2.30 Å apart.", "energy_eV": {"HSE06": 2289.483}, "of_which_Kumagai_Oba_correction_eV": 0.115}, {"method": "HSE06", "charge": -2, "stable_for_fermi_levels_eV": [3.68, 4.18], "net_spin_μB": 1, "structure": "One C lies 0.30 Å from a 4-fold site of O, with 3 Ga at 1.88 to 1.97 Å and 1 Ca at 2.40 Å. One Ca lies on a 6-fold site of Ga, with 5 O at 2.18 to 2.34 Å and 1 C at 2.40 Å. Those two atoms are 2.40 Å apart. Its largest moments, in μB, are 0.79 on C.", "energy_eV": {"HSE06": 2292.857}, "of_which_Kumagai_Oba_correction_eV": 0.53, "nearest_atoms": ["C 0.07 0.88 -0.81", "Ca -0.07 -0.88 0.81", "Ga 1.50 0.63 -2.00", "Ga -1.73 0.56 -1.46", "Ga -0.05 2.12 0.72", "O 2.09 -0.90 1.08", "O -0.49 -2.69 1.99", "O -0.57 0.86 2.06", "O -2.14 -1.01 -0.09", "O 0.11 -2.60 -0.78", "O -2.02 2.34 0.05"], "next_state_found": {"method": "HSE06", "higher_by_eV": {"HSE06": 0.03}, "net_spin_μB": 1, "structure": "One C lies 0.30 Å from a 4-fold site of O, with 3 Ga at 1.88 to 1.97 Å and 1 Ca at 2.33 Å. One Ca lies on a 6-fold site of Ga, with 5 O at 2.16 to 2.33 Å and 1 C at 2.33 Å. Those two atoms are 2.33 Å apart. Its largest moments, in μB, are 0.79 on C."}}, {"method": "HSE06", "charge": -3, "stable_for_fermi_levels_eV": null, "net_spin_μB": 0, "structure": "One C lies 0.57 Å from a 4-fold site of O, with 4 Ga at 1.87 to 2.08 Å and 1 Ca at 2.45 Å. One Ca lies on a 6-fold site of Ga, with 5 O at 2.21 to 2.32 Å and 1 C at 2.45 Å. Those two atoms are 2.45 Å apart. Of the host's other atoms, these have drawn together: Ga–Ga from 3.61 to 2.87 Å. Of the host's other atoms, these have drawn apart: Ga–O from 1.83 to 2.52 Å.", "energy_eV": {"HSE06": 2297.56}, "of_which_Kumagai_Oba_correction_eV": 1.178}], "search": {"charges_tried": [-5, -4, -3, -2, -1, 0, 1, 2, 3, 4, 5], "r2SCAN_relaxations_in_the_small_cell": 541, "r2SCAN_relaxations_in_the_main_cell": 66, "HSE06_relaxations": 42}, "host_crystal": {"lattice": "relaxed in r²SCAN", "primitive_cell_Å": ["0.0000 3.0389 0.0000", "-1.3883 0.0000 5.6397", "6.1273 -1.5195 0.0024"], "atoms_Å": ["Ga 0.7000 0.0000 1.6630", "Ga 4.0390 1.5195 3.9792", "Ga 3.9246 0.0000 1.0480", "Ga 0.8144 1.5195 4.5941", "O 1.1667 0.0000 3.4363", "O 3.5723 1.5195 2.2059", "O 2.0360 0.0000 0.3591", "O 2.7030 1.5195 5.2830", "O 5.0319 0.0000 4.2674", "O -0.2929 1.5195 1.3748"], "static_permittivity_in_r2SCAN_xx_yy_zz": [10.2, 10.4, 12.2], "supercells": {"small": {"atoms": 80, "nearest_image_Å": 9.5}, "main": {"atoms": 170, "nearest_image_Å": 12.6, "matrix": [[-2, -2, -1], [-4, 1, 0], [1, -1, -2]], "k_point": [0.23, -0.188, -0.083]}, "large": {"atoms": 340, "nearest_image_Å": 16.3}}}, "notes_on_the_results": {"notes_with_values_in_HSE06_unless_they_name_another_method": ["C_O–Ca_Ga(+3) has more of the host's atoms off their sites than at -3, so its further carriers may be held by the rearranged host as much as by the defect.", "C_O–Ca_Ga(+3) fits a point charge poorly, so its correction may be off by 0.2 eV, by a rough estimate.", "C_O–Ca_Ga(+1) has more of the host's atoms off their sites than at -3, so its further carriers may be held by the rearranged host as much as by the defect.", "C_O–Ca_Ga(+4) has a state in which atoms of the host have joined or left their sites, which isn't counted, whether the host or a guest holds the further holes. It would lie under the less positive charges for a Fermi level below 1.14 eV.", "C_O–Ca_Ga(+5) has a state in which atoms of the host have joined or left their sites, which isn't counted, whether the host or a guest holds the further holes. It would lie under the less positive charges for a Fermi level below 2.04 eV.", "C_O(+5) has a charge correction of 3.4 eV, so its energy is less sure.", "C_O(+5) fits a point charge poorly, so its correction may be off by 0.2 eV, by a rough estimate.", "C_O(+2) has more of the host's atoms off their sites than at -2, so its further carriers may be held by the rearranged host as much as by the defect.", "C_O(+6) has a state in which atoms of the host have joined or left their sites, which isn't counted, whether the host or a guest holds the further holes. It would lie under the less positive charges for a Fermi level below 1.61 eV.", "In HSE06 the host traps a hole by itself, 0.24 eV from the band's edge, so a further one that a defect holds no more than 0.05 eV deeper isn't counted."]}, "run_times": ["search of many r²SCAN relaxations, four at a time, in the small cell, 14 runs (80 atoms): 604 to 1,483 s each on 16 vCPUs (AMD EPYC, Intel Xeon).", "r²SCAN relaxation, in the main cell, 68 runs: 52 to 357 s each on 8 vCPUs (AMD EPYC, Intel Xeon).", "HSE06 band edges, in the primitive cell (10 atoms): 16 s on 32 vCPUs (AMD EPYC).", "r²SCAN band edges, in the primitive cell, 2 runs (10 atoms): 4 to 44 s each on 32 vCPUs (AMD EPYC).", "HSE06 relaxation, in the main cell, 43 runs: 7 to 27 s each on one H100.", "r²SCAN relaxation, in the large cell: 58 s on 32 vCPUs (AMD EPYC).", "r²SCAN relaxation, in the large cell, 5 runs: 7 to 11 s each on one H100.", "PBE0 relaxation, in the main cell, 6 runs: 6 to 10 s each on one H100.", "PBE0 band edges, in the primitive cell (10 atoms): 13 s on 32 vCPUs (AMD EPYC)."]}